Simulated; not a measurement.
{"formula": "C14H10O4Sn", "space_group": "P-1", "property": "effective masses", "method": {"name": "r²SCAN+rVV10 without spin–orbit coupling or phonons, as the bare bands' conductivity masses, averaged over each edge's carriers at 300 K", "program": "The DFT code and BoltzTraP2 26.3.1"}, "notes": ["A carrier's mass is the harmonic mean over directions.", "The distance to the next band is the least at one k-point, among the states within 0.1 eV of the edge.", "A density-of-states mass gives the effective density of states at 300 K, and can lie under the conductivity mass where a band isn't parabolic.", "Coordinates of k are in the reciprocal axes of the conventional cell.", "The remaining notes are on the crystal's structure and ground state.", "In a crystal of molecules, the gap in r²SCAN+rVV10 was typically 35 to 45% narrower than by G₀W₀ in our tests."], "structure": {"cell": {"a": 7.422, "b": 7.412, "c": 11.767, "alpha": 78.84, "beta": 85.41, "gamma": 74.39}, "sites": [["Sn", "2i", 0.0998, 0.0662, 0.2827], ["H", "2i", 0.0603, 0.2973, 0.543], ["H", "2i", 0.0871, 0.5077, 0.1712], ["H", "2i", 0.1314, 0.4783, 0.3661], ["H", "2i", 0.2027, 0.3723, 0.0106], ["H", "2i", 0.2602, 0.117, 0.6882], ["H", "2i", 0.281, 0.6473, 0.6314], ["H", "2i", 0.3513, 0.4974, 0.8424], ["H", "2i", 0.3616, 0.0323, 0.9094], ["H", "2i", 0.4267, 0.7944, 0.8014], ["H", "2i", 0.425, 0.4997, 0.2903], ["C", "2i", 0.1522, 0.5944, 0.1038], ["C", "2i", 0.1517, 0.7698, 0.1317], ["C", "2i", 0.2072, 0.292, 0.5247], ["C", "2i", 0.2201, 0.5143, 0.0064], ["C", "2i", 0.2207, 0.9214, 0.0562], ["C", "2i", 0.2486, 0.3952, 0.419], ["C", "2i", 0.3085, 0.5882, 0.9072], ["C", "2i", 0.313, 0.9073, 0.9475], ["C", "2i", 0.3268, 0.1809, 0.611], ["C", "2i", 0.3482, 0.8011, 0.4735], ["C", "2i", 0.3512, 0.7636, 0.8827], ["C", "2i", 0.4006, 0.6785, 0.5797], ["C", "2i", 0.425, 0.4075, 0.3743], ["C", "2i", 0.4779, 0.8654, 0.3837], ["O", "2i", 0.0839, 0.8052, 0.2323], ["O", "2i", 0.1744, 0.8625, 0.4505], ["O", "2i", 0.1952, 0.0759, 0.0955], ["O", "2i", 0.4013, 0.9747, 0.2913]], "relaxed_in": "r²SCAN+rVV10", "starting_structure": "a measured one from the Crystallography Open Database"}, "values": {"electron_mass_mₑ": 5.4, "electron_masses_by_direction_mₑ": {"at 5° from [110]": 3.0, "at 5° from [1−10]": 5.0, "normal to the ab plane": 39}, "electron_density_of_states_mass_mₑ": 4.6, "effective_density_of_conduction_states_at_300_K_per_cm3": 2.5e+20, "conduction_bottom_at": "zone-boundary point k = (0.5, 0, 0.5)", "distance_to_the_next_conduction_band_eV": 0.02, "hole_mass_mₑ": 6.8, "hole_masses_by_direction_mₑ": {"at 3° from [101]": 3.4, "at 23° from [10−1]": 9.3, "at 5° from the normal to the ac plane": 29}, "hole_density_of_states_mass_mₑ": 7.8, "effective_density_of_valence_states_at_300_K_per_cm3": 5.5e+20, "valence_top_at": "near k = (0.45, 0.24, 0.48)", "distance_to_the_next_valence_band_eV": 0.01}, "ground_state": {"method": "r²SCAN+rVV10", "program": "dft", "energy_above_hull_meV_per_atom": 261, "magnetic_order": "none"}, "notes_on_the_results": {"on_the_method": {"known_error": "We have no test on crystals of molecules or on bands as narrow as its electrons' and holes', whose masses depend strongly on the functional, and whose real carriers often hop as small polarons."}}, "run_times": {"this_property": ["r²SCAN+rVV10 single point with band energies, 6 runs (58 atoms, 18 k-points): from 5 s (bands at 1 k-point) to 85 s (bands at 320 k-points) on 16 vCPUs, summing to 4.0 min.", "BoltzTraP2, band interpolation and Boltzmann transport (58 atoms, 11 bands, 585 irreducible k-points): 5 s on 4 vCPUs (Intel Xeon).", "Together these used 64 vCPU-minutes."]}}